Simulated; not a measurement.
{"formula": "Pd3ZnIn2", "space_group": "P4/mmm", "property": "plasma frequency and Fermi velocity", "method": {"name": "r²SCAN", "program": "The DFT code and BoltzTraP2 26.3.1", "known_error": "In our tests on 28 metals, its plasma frequencies missed the measured ones by 13% in the median and were mostly too high, most of all in the magnets Fe and FeSn, at 1.7 and 2.6 times the measured."}, "notes": ["BoltzTraP2 interpolated the bands from 216 irreducible k-points. The sums over the Fermi surface are at 300 K, without spin–orbit coupling. The plasma frequency is Drude's, unscreened. All electrons are taken to have one mean free path λ, which isn't calculated. Correlations that make electrons heavier are left out."], "values": {"plasma_frequency_eV": 7.16, "rms_fermi_velocity_1e5_m_per_s": 9.97, "resistivity_times_mean_free_path_1e-16_ohm_m2": 9.78, "lowest_plasma_frequency_eV": 6.79, "highest_plasma_frequency_eV": 7.34, "resistivity_times_mean_free_path_along_best_axis_1e-16_ohm_m2": 9.08, "resistivity_times_mean_free_path_along_worst_axis_1e-16_ohm_m2": 11.6}, "structure": {"cell": {"a": 3.188, "c": 9.605}, "sites": [["Pd", "1a", 0, 0, 0], ["Pd", "2g", 0, 0, 0.3495], ["Zn", "1d", 0.5, 0.5, 0.5], ["In", "2h", 0.5, 0.5, 0.176]], "relaxed_in": "r²SCAN", "starting_structure": "a calculated one from the Alexandria database"}, "ground_state": {"method": "r²SCAN", "program": "dft", "energy_above_hull_meV_per_atom": 25, "magnetic_order": "none"}, "notes_on_the_results": {"notes": ["The plasma frequency is 7.34 eV in the ab plane and 6.79 along c, with a root mean square of 7.16. On their own k-mesh, these sums have 0.32 states per eV and atom at the Fermi level.", "The resistivity times λ is 9.08 × 10⁻¹⁶ Ω m² in the ab plane and 11.6 along c, with a harmonic mean of 9.78."]}, "run_times": {"this_property": ["r²SCAN single point with band energies, 3 runs (6 atoms, 432 k-points): from 13 s (bands at 84 k-points) to 28 s (bands at 320 k-points) on 4 vCPUs (AMD EPYC), summing to 60 s.", "BoltzTraP2, band interpolation and Boltzmann transport, 2 runs (6 atoms, 6 bands): 11 s (84 irreducible k-points) and 11 s (216 irreducible k-points) on 4 vCPUs (AMD EPYC).", "Together these used 5.5 vCPU-minutes."]}}